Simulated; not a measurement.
{"step": "RuO(OH)* → RuO* + OH*", "face": "Ru(0001)", "about": "Part of a network of reactions for the thermal atomic layer deposition of Ru on itself. The slab was cut from the crystal at rev-vdW-DF2's lattice (a = 2.711, c = 4.276 Å), and is 6.4 Å thick, with its lowest 50% of atoms held. In rev-vdW-DF2's tests of this slab with Cl, CO and an adatom, a finer k-mesh than the energies' moved an energy of adsorption by up to 0.01 eV (0.5%), a wider cell (where the site was the same) by 0.01 eV (0.6%), and more held layers by 0.07 eV (3.3%), where the percentages are of those energies' mean size.", "method": "Plane-wave PAW DFT in our DFT code. rev-vdW-DF2 made the structures and vibrations, from starts that learned potentials proposed, and r²SCAN+rVV10, optB88-vdW and RPBE are single points on those structures. optB88-vdW is close kin to rev-vdW-DF2, so their agreement shows little, and RPBE has no dispersion, so it binds large fragments too weakly. A star marks what is adsorbed. Each fragment is alone in its cell on a clean face, where a film that grows is crowded and rough. Energies are electronic, with no zero-point energy unless they say so. The slab is Ru64, with its lowest 32 atoms held, in a cell of 1.02 nm² by 22.5 Å, with a dipole correction. Its k-mesh is 2×2 shifted for structures and 3×3 shifted for energies, which are extrapolated from a Gaussian smearing of 0.2 eV. Each energy had a search for lower electronic states. rev-vdW-DF2's also tested for a magnet, and the other methods have spin only where it found one. Wavenumbers are with the slab held still, so by the reduced mass the stretch of a bond to one of its atoms is too low, by up to about half where that atom is much the lighter. Reactants and products are each at their lowest found, and apart, from runs that aren't among those timed here. Atoms count as bonded within 1.22 times the sum of their covalent radii plus 0.1 Å, and hollows of different stacking aren't told apart.", "search": "The learned potential PET-MAD began 18 scans and 40 guesses with the bonds half made, and refined the lowest, which it also tried at 24 other places. Another learned potential climbed from 32 copies of the lowest tops. DFT tried 4 of the lowest paths, and a lower one may exist. Moves between sites and conformers are taken to be faster than the step. One calculator jumped between all these structures, which is the likely cause of any warning on its trajectory's energy.", "known_errors": ["Against 15 barriers of small molecules on Ru, Rh, Ir and NiAl, derived from measurements (three are those of functionals that match molecular beams, one of them RPBE), the mean absolute error was 0.41 eV (46% of the mean size) in rev-vdW-DF2, 0.50 (55%) in r²SCAN+rVV10, 0.35 (39%) in optB88-vdW and 0.16 (18%) in RPBE. On average rev-vdW-DF2 put the 7 from the gas 0.56 eV (77%) too low, the 5 splittings on the surface 0.29 eV (31%) too low and the 3 recombinations 0.28 eV (22%) too high. In rev-vdW-DF2, 29 differences between them of over 0.2 eV (0.87 on average) were 58% off, and 86% had the right sign. So rev-vdW-DF2 missed our pass mark (0.2 eV and 25%, with differences under 50% off and 85% right in sign). RPBE met it. Trends between faces are barely tested. No measured case had a halogen, a precursor or a large ligand, or was on Mo or a silicide.", "In all 26 whole reactions that were checked against tabulated enthalpies (of metal halides, carbonyls and RuO₄), all four methods put the way from the gaseous precursor to the film too far uphill, by a mean 1.6 to 1.9 eV a molecule (47% to 57% of the mean size). Their spread doesn't show this error, and how it's shared among the steps is unknown.", "A random 162 steps were searched again on PET-MAD alone, about three times as hard and from another seed. In rev-vdW-DF2 its top was over 0.1 eV lower (about 14% of a typical barrier) in 24, and that much higher in 11. Only 10 of the lower ones were converged saddles that lead to the products, and those were at most 0.5 eV lower.", "As a test of the program alone, VASP made r²SCAN+rVV10 single points on the same structures for 1099 steps of smaller fragments without spin. Its barriers differed from our DFT code's by a mean 0.004 eV (0.6% of their mean size), and by at most 0.03."], "outcome": "The top is a saddle that was converged on DFT's forces, with a negative curvature along its mode. DFT relaxations from its two sides gave the structures before and after it. Those could stop at 0.05 eV/Å, so either may be a shelf and no true minimum.", "top_above_the_reactants_eV": {"rev-vdW-DF2": 0.72, "r²SCAN+rVV10": 0.72, "optB88-vdW": 0.72, "RPBE": 0.74, "range": "0.02 eV, 3% of their mean size (0.00 eV without RPBE)"}, "reaction_energy_eV": {"rev-vdW-DF2": 0.28, "r²SCAN+rVV10": 0.33, "optB88-vdW": 0.3, "RPBE": 0.14, "range": "0.19 eV, 72% of their mean size (0.05 eV without RPBE)", "signs": "agree"}, "rates": {"about": "By transition-state theory, at kT/h over the highest in free energy of the top and the two sides, with no tunnelling, diffusion or count of equivalent paths. Where two fragments meet, a constant is per site, and is to be multiplied by both coverages. The adsorbate's atoms vibrate harmonically on a rigid slab, with imaginary modes and those under 50 cm⁻¹ raised to that, which understates the entropy of what is loosely bound.", "°C": [200, 300, 400], "forward": {"rev-vdW-DF2_zero_point_change_to_the_top_eV": -0.03, "rev-vdW-DF2_prefactor_over_the_top_at_300_°C_per_s": "5.9e+12", "log10_rate_constant_per_s": {"rev-vdW-DF2": [5.4, 6.7, 7.6], "r²SCAN+rVV10": [5.3, 6.6, 7.6], "optB88-vdW": [5.3, 6.7, 7.6], "RPBE": [5.1, 6.5, 7.4], "range": [0.3, 0.2, 0.2], "range_without_RPBE": [0.1, 0.1, 0.0]}}, "backward": {"rev-vdW-DF2_zero_point_change_to_the_top_eV": 0.0, "rev-vdW-DF2_prefactor_over_the_top_at_300_°C_per_s": "1.4e+12", "log10_rate_constant_per_s": {"rev-vdW-DF2": [7.5, 8.3, 8.9], "r²SCAN+rVV10": [8.0, 8.7, 9.2], "optB88-vdW": [7.7, 8.4, 9.0], "RPBE": [5.7, 6.8, 7.6], "range": [2.3, 1.9, 1.6], "range_without_RPBE": [0.5, 0.4, 0.3]}}}, "in_rev-vdW-DF2": {"apart": {"RuO(OH)*": "Ru to 4 Ru; O to 1 Ru (×2)", "RuO*": "Ru to 3 Ru", "OH*": "O to 3 Ru"}, "along_the_path": {"before": {"eV_against_the_top_on_the_structures_mesh": -0.72, "parting_Ru1–O2_Å": 2.06, "bonded": "Ru to 4 Ru; O to 1 Ru (×2)"}, "top": {"eV_against_the_top_on_the_structures_mesh": 0.0, "parting_Ru1–O2_Å": 2.83, "bonded": "Ru to 3 Ru; O to 2 Ru; O to 1 Ru"}, "after": {"eV_against_the_top_on_the_structures_mesh": -0.03, "parting_Ru1–O2_Å": 3.33, "bonded": "Ru to 3 Ru; O to 2 Ru; O to 1 Ru"}}, "at_the_top": {"bonds_to_the_slab_Å": {"Ru1–Ru(s)": [2.34, 2.4, 2.65], "O2–Ru(s)": [2.12, 2.26], "O4–Ru(s)": [1.98]}, "own_bonds_Å": {"O2–H3": 0.98, "Ru1–O4": 1.83}, "bader_charge_e": -0.83, "bader_charges_e": {"Ru1": 0.47, "O2": -1.06, "H3": 0.55, "O4": -0.79}, "work_function_eV": {"clean": 5.3, "with_it": 4.93}, "d_band_centre_of_the_bonded_atoms_when_clean_eV": -1.46, "largest_move_of_a_slab_atom_Å": 0.18, "wavenumbers_cm-1": "100i 102 111 157 185 196 381 395 626 631 647 3551", "structure_Å": "Ru1 0.00 0.00 1.80; O2 -1.13 -2.60 1.78; H3 -1.04 -3.37 2.37; O4 0.09 1.81 2.09; Ru(s) 0.08 2.05 0.12; Ru(s) 1.58 -0.49 0.06; Ru(s) -1.42 -0.43 -0.01; Ru(s) -2.59 -2.74 0.06; Ru(s) 0.06 -2.77 0.04"}}, "run_times": ["a search for a fragment's poses with the learned potential PET-MAD (68 atoms): 153 s on 16 vCPUs (AMD EPYC).", "a search for a step's saddles with the learned potential PET-MAD (68 atoms): 535 s on 16 vCPUs (AMD EPYC).", "rev-vdW-DF2 search for a saddle and its ends in our DFT code, with the learned potential PET-MAD choosing the steps, 2 runs (68 atoms): 250 to 745 s each on 16 vCPUs (AMD EPYC).", "rev-vdW-DF2 relaxation of a slab in our DFT code (64 atoms): 29 s on 16 vCPUs (AMD EPYC).", "rev-vdW-DF2 single point on a slab in our DFT code, with a search for lower electronic states, 3 runs (64 to 68 atoms): 16 to 310 s each on 16 vCPUs (AMD EPYC).", "r²SCAN+rVV10 single point on a slab in our DFT code, with a search for lower electronic states, 2 runs (64 to 68 atoms): 98 to 130 s each on 16 vCPUs (AMD EPYC).", "optB88-vdW single point on a slab in our DFT code, with a search for lower electronic states, 2 runs (64 to 68 atoms): 32 to 38 s each on 16 vCPUs (AMD EPYC).", "RPBE single point on a slab in our DFT code, with a search for lower electronic states, 2 runs (64 to 68 atoms): 24 to 46 s each on 16 vCPUs (AMD EPYC, Intel Xeon).", "searches for saddles and their ends with a learned potential, and not DFT (68 atoms): 17 s on one shared H100.", "rev-vdW-DF2 force constants of an adsorbate by finite differences in our DFT code (68 atoms): 271 s on 16 vCPUs (AMD EPYC)."]}